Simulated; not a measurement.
{"formula": "Y4Rh7Sn6", "space_group": "Im-3m", "property": "optical response and colour of a metal", "method": {"name": "r²SCAN", "program": "dft", "known_error": "In our tests on 21 metals, its reflectance near 633 nm missed the measured one by 4 percentage points in the median, but by 19 to 28 in copper, TiN and AuAl₂, and in an earlier test by 38 in VN."}, "notes": ["The spectrum is that of independent particles, without local fields or spin–orbit coupling. The free electrons' damping isn't calculated, but taken as 0.1 eV. The transitions between bands are smeared by 0.1 eV, and their lifetimes, which would smooth peaks and dips, are left out.", "A reflectance is a flat surface's at normal incidence, and the colour is that of its mirror reflection in daylight. They and ε are means over polarisations. The film is free-standing and has that mean ε, and the sunlight is AM1.5G. The sphere is far smaller than the wavelength, and a value for a range is a mean over photon energy.", "The lowest plasmon is taken as the first energy at which ε₁ rises through zero with an ε₂ under 2, or under 5 if that zero is sharp. The strongest peak of energy loss can lie far higher. Over 8 eV ε₁ often grazes zero, so the plasmon can be many eV wide, and another zero could have counted. Its energy hasn't been tested against measurement."], "values": {"unscreened_plasma_energy_of_free_electrons_eV": 2.84, "lowest_plasmon_eV": 15.11, "interband_onset_eV": null, "reflectance_percent": {"450 nm": 51, "550 nm": 50, "633 nm": 58, "650 nm": 58}, "permittivity_at_633_nm": {"ε1": -1.3, "ε2": 26}, "interband_ε2": {"0.5 eV": 50, "0.75 eV": 30, "1 eV": 18, "1.25 eV": 20, "1.5 eV": 30, "2 eV": 24, "3 eV": 13, "5 eV": 8.2}, "plasmonic_quality_−ε1/ε2_at_633_nm": 0.05, "colour_CIELAB": {"L*": 77, "a*": 6, "b*": 1, "C*": 6}, "sunlight_absorbed_by_an_opaque_piece_percent": 46, "daylight_through_a_10_nm_film_percent": 25, "absorption_of_a_small_sphere_in_water_um2_per_um3": {"400 to 700 nm": 15, "700 to 1350 nm": 4.2}, "mean_interband_ε2_from_800_to_2500_nm": 27}, "structure": {"cell": {"a": 8.736}, "sites": [["Y", "8c", 0.25, 0.25, 0.25], ["Rh", "2a", 0, 0, 0], ["Rh", "12d", 0.25, 0, 0.5], ["Sn", "12e", 0.3176, 0, 0]], "relaxed_in": "r²SCAN", "starting_structure": "a guess, made by putting other elements into another crystal's structure, and relaxing or resizing it with learned potentials"}, "ground_state": {"method": "r²SCAN", "program": "dft", "energy_above_hull_meV_per_atom": 0, "magnetic_order": "none"}, "notes_on_the_results": {"notes": ["The mean ε₁ first rises through zero at 0.87 eV, but with an ε₂ of 23 that is too damped to count as a plasmon. The lowest zero that is sharp, or has little loss, is the plasmon at 15.11 eV.", "Up to 8 eV, the mean ε₂ of the transitions between bands has a local peak of 30 at 1.6 eV. It is already over 1 at 0.3 eV, the lowest energy that is looked at, so no onset is given. A clear window, in which it stays under 1 just above the plasmon, is looked for only where the plasmon lies under 5 eV.", "The absorption of a small sphere of it in water has no strong, clear peak between 0.5 and 5 eV, but rises to 62 μm² per μm³ by 5 eV. The sphere's plasmon needs ε₁ near −3.5 and a small ε₂."]}, "run_times": {"this_property": ["r²SCAN single point with independent-particle optics (17 atoms, 6×6×6 k-mesh, 276 bands, k·p interpolation between the k-points): 2.0 min on 4 vCPUs (AMD EPYC)."]}}